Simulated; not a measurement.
{"formula": "Ti3W", "space_group": "Cmcm", "property": "electron–phonon coupling and superconductivity", "method": {"name": "Harmonic phonons and their coupling to the electrons by linear response in PBEsol, with spin–orbit coupling, and then the isotropic Eliashberg equations, with an assumed μ* of 0.13, the conventional value (arXiv:cond-mat/9604124), which we take at the phonons' root mean square energy", "program": "dft", "known_error": "In our tests on 11 heavy superconductors it gave 0.4 to 3.4 times the measured transition temperatures, and typically 0.8 times."}, "notes": ["The mesh of phonons stands for a supercell 11 Å wide. The electrons' smearing of 0.4 eV, with which the phonons were calculated, can hide a weak charge-density wave. For the sums over the Fermi surface, the phonons and their coupling were interpolated onto a much denser mesh.", "Our own script gets the gap at 0 K, which is Δ and not 2Δ, from the isotropic transition by Mitrović's fit, the coherence length from that gap, and the penetration depth from λ and the plasma energy, as means over directions for a crystal without defects.", "It's in PBEsol since we don't run r²SCAN's linear response with spin–orbit coupling."], "caution": "Some of these results are doubtful; see the notes after them.", "values": {"electron_phonon_coupling_lambda": 1.5, "lambda_by_the_element_that_moves": {"Ti": 0.96, "W": 0.54}, "three_lowest_branches_share_of_lambda_percent": 26, "most_strongly_coupled_share_of_the_zone_that_gives_half_of_lambda_percent": 44, "superconducting_temperature_K": 17, "superconducting_temperature_at_other_mu_star_K": {"0.10": 20, "0.16": 15}, "superconducting_temperature_anisotropic_K": 17, "superconducting_temperature_by_mcmillans_formula_K": 16, "superconducting_temperature_by_allen_and_dynes_formula_K": 18, "superconducting_gap_meV": 3.2, "gap_spread_percent": 22, "london_penetration_depth_nm": 86, "coherence_length_nm": 5.9, "sommerfeld_coefficient_with_phonon_enhancement_mJ_per_K2_per_mol_of_formula_units": 37, "states_of_both_spins_at_fermi_level_per_eV_per_atom": 1.59, "plasma_energy_eV": 3.6, "root_mean_square_fermi_speed_1e6_m_per_s": 0.23, "coupling_weighted_logarithmic_mean_phonon_energy_meV": 13, "coupling_weighted_root_mean_square_phonon_energy_meV": 17, "lambda_times_mean_square_phonon_energy_meV2": 440, "phonon_energy_below_which_half_of_lambda_lies_meV": 13, "highest_phonon_energy_meV": 33}, "structure": {"cell": {"a": 6.665, "b": 8.966, "c": 4.426}, "sites": [["Ti", "4c", 0, 0.1187, 0.25], ["Ti", "8g", 0.2273, 0.3778, 0.25], ["W", "4c", 0, 0.6369, 0.25]], "relaxed_in": "r²SCAN", "starting_structure": "a calculated one from the Open Quantum Materials Database"}, "ground_state": {"method": "r²SCAN", "program": "dft", "energy_above_hull_meV_per_atom": 101, "magnetic_order": "none"}, "notes_on_the_results": {"notes": ["The values aren't for the structure given, but for the one to which it relaxes again in PBEsol without spin–orbit coupling, where its volume is 3.1% smaller and its cell's proportions change by 2%.", "The anisotropic transition temperature is from equations that let the gap vary over the Fermi surface, and follow the density of states away from the Fermi level. At a quarter of that temperature, the middle 90% of the states at the Fermi level have gaps of 2.88 to 3.59 meV, a spread of 22% of their mean.", "With an eighth of the points on the mesh for the Fermi surface, λ comes out within 1%, and the transition within 0.1 K. The full mesh's density of states is within 3% of the converged one. The phonons' own mesh wasn't refined. At q = (0, 0, 0.5), q = (0, 1, 0.5) and q = (0.5, 0.5, 0.5) in the reciprocal axes of the cell that is given, where a distortion would double the primitive cell, the phonons are merely interpolated, so an instability there could be missed.", "Its λ is over 1.3, and one so large is often overstated. In our test, three compounds with one got about two to three times the λ that measurements give. Spin fluctuations are left out, and if they are strong here they would lower the transition, or remove it.", "The remaining notes are on the crystal's structure and ground state.", "Another structure of this formula, one from Alexandria in space group P2_1/m, lies 32 meV per atom below the crystal."]}, "run_times": {"this_property": ["PBEsol single point, 2 runs (8 atoms): 5 s (72 k-points) and 13 s (672 k-points) on 4 vCPUs (AMD EPYC).", "PBEsol relaxation (8 atoms, 288 k-points, 8 steps): 20 s on 4 vCPUs (AMD EPYC).", "PBEsol+SOC DFPT electron–phonon coupling with its ground state, Boltzmann resistivity and Eliashberg equations (8 atoms, 324 k-points, 12-point q-mesh, 6,144-point fine k- and q-mesh): 44 min on 60 vCPUs (Intel Xeon).", "Together these used 44 vCPU-hours."]}}